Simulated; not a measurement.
{"formula": "PbCN2", "space_group": "Pnma", "property": "Seebeck coefficient against doping and temperature", "of": {"carriers": "electrons"}, "method": {"name": "Boltzmann equation at a constant relaxation time, on r²SCAN's bands with spin–orbit coupling and without rVV10", "program": "The DFT code and BoltzTraP2 26.3.1", "known_error": "In our only tests with gaps over 1 eV in r²SCAN, on three oxides and TiCoSb, whose gaps reach 2.2 eV, it fell short of all 14 measured coefficients, typically by a third. Our checks add no k-points between the lines that a note describes, so a value can occasionally be off by several times what they show, above all where many bands cross near an edge, as in a supercell."}, "notes": ["Each mass is that of one parabolic band with as many electrons and the same conductivity or Seebeck coefficient.", "The values without an axis are for grains of all orientations side by side.", "While one sign of carrier conducts, the coefficient depends on how the relaxation time changes with energy, and not on its length. The second set of values has scattering in proportion to the density of states, which in doped crystals missed measurements by more, nearly always falling short, and sometimes had the wrong sign.", "The highest power factor is sought among the dopings of 10¹⁷ to 10²¹ per cm³ that give the coefficient the carriers' own sign, and leave the Fermi level within 0.5 eV of the gap.", "Doping only moves the Fermi level in the static crystal's bands, which is crude at 10²¹ per cm³. Phonon drag and polarons are left out, and whether the crystal can be so doped or so heated isn't calculated.", "The remaining notes are on the crystal's structure and ground state.", "With spin–orbit coupling a gap in r²SCAN+rVV10 is usually too narrow, so it needn't be nearer the real one than the gap without."], "caution": "The crystal's structure or ground state is in some doubt; see the notes after the results.", "structure": {"cell": {"a": 5.535, "b": 3.83, "c": 11.714}, "sites": [["Pb", "4c", 0.1097, 0.25, 0.1378], ["C", "4c", 0.3814, 0.25, 0.9005], ["N", "4c", 0.0812, 0.25, 0.6425], ["N", "4c", 0.1723, 0.25, 0.9392]], "relaxed_in": "r²SCAN+rVV10", "starting_structure": "a calculated one from the Materials Project"}, "values": {"net_doping_per_cm3": [1e+18, 1e+19, 1e+20, 1e+21], "seebeck_coefficient_microvolt_per_K": {"300 K": [-494, -298, -124, -28], "600 K": [-583, -386, -197, -55], "900 K": [-634, -436, -243, -79]}, "seebeck_coefficient_with_scattering_by_density_of_states_microvolt_per_K": {"300 K": [-446, -252, -85, -18], "600 K": [-531, -334, -147, -32], "900 K": [-581, -384, -192, -48]}, "seebeck_coefficient_by_axis_microvolt_per_K": {"a": {"300 K": [-497, -301, -128, -36], "600 K": [-593, -396, -208, -69], "900 K": [-650, -452, -260, -96]}, "b": {"300 K": [-495, -299, -126, -32], "600 K": [-589, -391, -203, -60], "900 K": [-642, -444, -251, -83]}, "c": {"300 K": [-490, -294, -118, -5], "600 K": [-569, -371, -179, -19], "900 K": [-609, -411, -215, -38]}}, "conductivity_over_relaxation_time_1e18_per_ohm_m_s": {"300 K": [0.048, 0.48, 4.6, 32], "600 K": [0.044, 0.44, 4.3, 31], "900 K": [0.04, 0.4, 3.9, 30]}, "conductivity_over_relaxation_time_by_axis_1e18_per_ohm_m_s": {"a": {"300 K": [0.051, 0.51, 5.0, 44], "600 K": [0.049, 0.49, 4.9, 44], "900 K": [0.047, 0.47, 4.7, 43]}, "b": {"300 K": [0.038, 0.37, 3.6, 29], "600 K": [0.035, 0.35, 3.4, 28], "900 K": [0.033, 0.33, 3.2, 27]}, "c": {"300 K": [0.056, 0.55, 5.2, 22], "600 K": [0.048, 0.48, 4.5, 21], "900 K": [0.04, 0.39, 3.7, 20]}}, "undoped_seebeck_coefficient_microvolt_per_K": {"900 K": -237}, "undoped_seebeck_coefficient_with_scattering_by_density_of_states_microvolt_per_K": {"900 K": -920}, "undoped_seebeck_coefficient_by_axis_microvolt_per_K": {"a": {"900 K": 105}, "b": {"900 K": -548}, "c": {"900 K": -634}}, "undoped_conductivity_over_relaxation_time_1e18_per_ohm_m_s": {"900 K": 0.00016}, "undoped_conductivity_over_relaxation_time_by_axis_1e18_per_ohm_m_s": {"a": {"900 K": 0.00024}, "b": {"900 K": 0.00011}, "c": {"900 K": 0.00012}}, "undoped_carriers_of_each_sign_per_cm3": {"900 K": 2400000000000000.0}, "fermi_level_above_the_conduction_band_bottom_eV": {"300 K": [-0.08, -0.02, 0.07, 0.3], "600 K": [-0.22, -0.1, 0.04, 0.3], "900 K": [-0.39, -0.21, -0.01, 0.28]}, "conductivity_mass_in_electron_masses": {"300 K": [0.59, 0.59, 0.61, 0.88], "600 K": [0.64, 0.64, 0.66, 0.91], "900 K": [0.7, 0.71, 0.73, 0.95]}, "seebeck_mass_in_electron_masses": {"300 K": [1.0, 1.0, 1.0, 0.93], "600 K": [1.0, 1.0, 1.0, 0.93], "900 K": [0.99, 0.99, 0.99, 0.92]}, "highest_power_factor_over_relaxation_time_1e10_W_per_m_K2_s": {"300 K": 7.1, "600 K": 18, "900 K": 27}, "doping_at_that_power_factor_per_cm3": {"300 K": 8e+19, "600 K": 2e+20, "900 K": 3e+20}, "seebeck_coefficient_at_that_power_factor_microvolt_per_K": {"300 K": -136, "600 K": -152, "900 K": -162}, "gap_of_these_bands_eV": 1.88}, "ground_state": {"method": "r²SCAN+rVV10", "program": "dft", "energy_above_hull_meV_per_atom": 53, "magnetic_order": "none"}, "notes_on_the_results": {"notes": ["The bands have a gap of 1.88 eV, against a gap of 2.03 eV without spin–orbit coupling.", "Within 0.3 eV of their bottom, the conduction bands have minima at the zone-boundary point k = (0.5, 0, 0.5) (one valley, shared by 2 bands). Here k is in the reciprocal axes of the conventional cell. Valleys with a barrier of under 15 meV between them count as one. Where two bands cross, the interpolation can make the crossing look like a valley.", "The sums count the calculated bands' states within 1.2 eV of the band edges, with BoltzTraP2's limit on the Fermi function's argument (fd._FD_XMAX) set to 60. For the second set, our script finds the mean squared velocity at each energy in bins of 0.005 meV, on up to eight randomly shifted k-meshes.", "BoltzTraP2 interpolated the bands from 1,517 k-points that symmetry leaves distinct, and misses further points near the edges by about 1 meV. The crystal's lattice planes lie up to 11.7 Å apart, so each k-point near a band edge was put on a line of 16 across the zone, at right angles to those planes. As a check, the sums were repeated with lines of half as many, and with a Fourier series that is smoother from one line to the next, each time with other random shifts. That changes the given tables of Seebeck coefficients and conductivities by 3% or less, with a coefficient's size taken as at least 86 μV/K and at most 500.", "The undoped values hang on the gap, and the coefficient above all on the assumption that electrons and holes have the same relaxation time. At 900 K they hold only for a perfect crystal, since a real one's defects can outnumber so few carriers. At 300 and 600 K so few carriers cross the gap that they aren't given.", "The remaining notes are on the crystal's structure and ground state.", "Spin–orbit coupling narrows the gap in r²SCAN+rVV10 little, if at all. In our tests on such compounds of Pb, Bi or Po, that gap was typically 20 to 30% narrower than HSE06's, which may itself be too wide."]}, "run_times": {"this_property": ["r²SCAN single point, 2 runs (16 atoms): 8 s (32 k-points) and 17 s (160 k-points) on 4 vCPUs (AMD EPYC).", "r²SCAN single point with band energies (16 atoms, 32 k-points, bands at 82 k-points): 7 s on 16 vCPUs (AMD EPYC).", "r²SCAN single point with band energies, 3 runs (16 atoms, 32 k-points): from 8 s (bands at 5 k-points) to 12 s (bands at 38 k-points) on 4 vCPUs (AMD EPYC), summing to 30 s.", "r²SCAN+SOC single point with band energies, 4 runs (16 atoms, 32 k-points): from 16 s (bands at 42 k-points) to 56 s (bands at 245 k-points) on 16 vCPUs, summing to 2.3 min.", "r²SCAN+SOC single point with band energies, 5 runs (16 atoms, 32 k-points, bands at 204 k-points): 38 s to 2.0 min each on 16 vCPUs (Intel Xeon), summing to 6.7 min.", "BoltzTraP2, band interpolation and Boltzmann transport, 3 runs (16 atoms, 12 bands): from 42 s to 69 s (both of those: 1,517 irreducible k-points) on 4 vCPUs (AMD EPYC), summing to 2.8 min.", "BoltzTraP2, band interpolation and search for valleys (16 atoms, 12 bands, 503 irreducible k-points): 16 s on 4 vCPUs (AMD EPYC).", "Together these used 2.7 vCPU-hours."]}}